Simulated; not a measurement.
{"fragment": "CH3Br", "formula": "CH3Br", "face": "Mo(110)", "about": "Part of a network of reactions for the thermal atomic layer deposition of Mo on itself. The slab was cut from the crystal at rev-vdW-DF2's lattice (a = 3.149 Å), and is 6.7 Å thick, with its lowest 50% of atoms held. In rev-vdW-DF2's tests of this slab with Cl, CO and an adatom, a finer k-mesh than the energies' moved an energy of adsorption by up to 0.03 eV (1.5%), a wider cell (where the site was the same) by 0.02 eV (0.8%), and more held layers by 0.02 eV (0.9%), where the percentages are of those energies' mean size. ", "method": "Plane-wave PAW DFT. rev-vdW-DF2 made the structures and vibrations, from starts that learned potentials proposed, and r²SCAN+rVV10, optB88-vdW and RPBE are single points on those structures. optB88-vdW is close kin to rev-vdW-DF2, so their agreement shows little, and RPBE has no dispersion, so it binds large fragments too weakly. A star marks what is adsorbed. Each fragment is alone in its cell on a clean face, where a film that grows is crowded and rough. Energies are electronic, with no zero-point energy unless they say so. The slab is Mo64, with its lowest 32 atoms held, in a cell of 1.12 nm² by 25 Å, with a dipole correction. Its k-mesh is 2×2 shifted for structures and 3×3 for energies, which are extrapolated from a Gaussian smearing of 0.2 eV. Each energy had a search for lower electronic states. rev-vdW-DF2's also tested for a magnet, and the other methods have spin only where it found one. Free molecules and solids were relaxed in rev-vdW-DF2 too, in cells and meshes of their own, and each method has one cutoff for them and the slab. Atoms count as bonded within 1.22 times the sum of their covalent radii plus 0.1 Å, and hollows of different stacking aren't told apart. Wavenumbers are with the slab held still, so by the reduced mass the stretch of a bond to one of its atoms is too low, by up to about half where that atom is much the lighter.", "search": "The learned potential PET-MAD relaxed 40 starts, which were made by docking it at random sites. It then tried 16 changes to the lowest. Another learned potential relaxed 96 more starts. DFT relaxed 4 of the proposed structures.", "known_errors": ["Against 9 binding energies of H, O and small molecules on Ru, Rh and Ir, derived from measurements, the mean absolute error was 0.33 eV (29% of the mean size) in rev-vdW-DF2, 0.49 (43%) in r²SCAN+rVV10, 0.33 (29%) in optB88-vdW and 0.29 (25%) in RPBE. In rev-vdW-DF2, all of them were too strong. RPBE's error is mostly that of NH₃ and two alkanes, which it binds too weakly or not at all. In rev-vdW-DF2, 7 differences between them of over 0.2 eV (0.61 on average) were 25% off, and 100% had the right sign. So rev-vdW-DF2 missed our pass mark (0.2 eV and 25%, with differences under 50% off and 85% right in sign). Trends between faces are barely tested. No measured case had a halogen, a precursor or a large ligand, or was on Mo or a compound.", "A random 75 early fragments were searched again, about three times as hard and from another seed. In rev-vdW-DF2 that found a state over 0.1 eV lower (3% of a mean formation energy) in 6 of them, by at most 0.8 eV. The larger ones among them had had about 50 to 65 starts on PET-MAD, where later ones have 112."], "adsorption_energy_eV": {"reaction": "CH3Br(g) → CH3Br*", "rev-vdW-DF2": -0.93, "r²SCAN+rVV10": -1.03, "optB88-vdW": -0.93, "RPBE": -0.24, "range": "0.79 eV, 101% of their mean size (0.10 eV without RPBE)", "signs": "agree"}, "formation_energy_eV": {"reaction": "CH4(g) + HBr(g) → CH3Br* + H2(g)", "rev-vdW-DF2": -0.17, "r²SCAN+rVV10": -0.18, "optB88-vdW": -0.2, "RPBE": 0.6, "range": "0.80 eV, 278% of their mean size (0.03 eV without RPBE)", "signs": "differ, but only by RPBE's"}, "desorption": {"about": "Whole, by detailed balance with an ideal gas, assuming that every collision sticks with no barrier, on 15 sites a nm². It may react sooner. The adsorbate's atoms vibrate harmonically on a rigid slab, with imaginary modes and those under 50 cm⁻¹ raised to that, which understates the entropy of what is loosely bound.", "°C": [200, 300, 400], "rev-vdW-DF2_zero_point_change_on_adsorbing_eV": -0.01, "free_energy_of_adsorption_at_10_Pa_eV": {"rev-vdW-DF2": [0.18, 0.4, 0.62], "r²SCAN+rVV10": [0.08, 0.3, 0.52], "optB88-vdW": [0.18, 0.4, 0.62], "RPBE": [0.87, 1.09, 1.31]}, "log10_rate_constant_per_s": {"rev-vdW-DF2": [5.8, 7.4, 8.5], "r²SCAN+rVV10": [4.8, 6.5, 7.7], "optB88-vdW": [5.8, 7.4, 8.5], "RPBE": [13.2, 13.5, 13.6], "range": [8.4, 7.0, 5.9], "range_without_RPBE": [1.0, 0.9, 0.8]}}, "in_rev-vdW-DF2": {"bonded": "Br to 2 Mo", "bonds_to_the_slab_Å": {"Br5–Mo(s)": [2.68, 2.71]}, "own_bonds_Å": {"C1–H2": 1.09, "C1–H3": 1.09, "C1–H4": 1.1, "C1–Br5": 2.08}, "bader_charge_e": -0.13, "bader_charges_e": {"C1": -0.07, "H2": 0.06, "H3": 0.06, "H4": 0.05, "Br5": -0.23}, "work_function_eV": {"clean": 4.84, "with_it": 4.14}, "d_band_centre_of_the_bonded_atoms_when_clean_eV": -0.21, "largest_move_of_a_slab_atom_Å": 0.09, "wavenumbers_cm-1": "49 64 89 102 119 142 369 826 831 1170 1382 1390 2950 3082 3118", "structure_Å": "C1 0.00 0.00 3.54; H2 0.02 -0.74 4.34; H3 -0.23 1.02 3.87; H4 0.87 -0.06 2.87; Br5 -1.60 -0.54 2.33; Mo(s) -0.83 -1.78 0.05; Mo(s) -1.85 0.85 0.06"}, "run_times": ["a search for a fragment's poses with the learned potential PET-MAD (69 atoms): 142 s on 16 vCPUs (AMD EPYC).", "relaxations with a learned potential, and not DFT (69 atoms): 10 s on one shared H100.", "rev-vdW-DF2 relaxation of a slab, 5 runs (64 to 69 atoms): 29 to 307 s each on 16 vCPUs (AMD EPYC).", "rev-vdW-DF2 single point on a slab, with a search for lower electronic states, 3 runs (64 to 69 atoms): 20 to 446 s each on 16 vCPUs (AMD EPYC).", "r²SCAN+rVV10 single point on a slab, with a search for lower electronic states, 2 runs (64 to 69 atoms): 166 to 196 s each on 16 vCPUs (AMD EPYC).", "optB88-vdW single point on a slab, with a search for lower electronic states, 2 runs (64 to 69 atoms): 41 to 76 s each on 16 vCPUs (AMD EPYC).", "RPBE single point on a slab, with a search for lower electronic states, 2 runs (64 to 69 atoms): 45 to 56 s each on 16 vCPUs (AMD EPYC).", "rev-vdW-DF2 force constants of an adsorbate by finite differences in the DFT code (69 atoms): 560 s on 16 vCPUs (AMD EPYC)."]}